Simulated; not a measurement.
{"formula": "Li3Nb2VO6", "space_group": "C2/m", "property": "relaxed structure and formation energy", "method": {"name": "r²SCAN+U (U = 1 eV on V)", "program": "dft", "known_error": "On oxides and halides with a U in our tests, it missed measured formation enthalpies by 0.03 eV per atom and volumes by 1% on average. Its competing phases and elements may have used any of our builds. Put on one zero, their energies agreed within 0.13 meV per atom in nine of ten, but about one magnetic run in fifty ended in another state."}, "notes": ["A learned potential took the relaxation's first steps, and DFT finished it. No distortion of lower symmetry was looked for, except any that an order of spins or orbitals brings, so the crystal may be unstable against one.", "The hull is built from a list of measured and predicted phases of these elements, in the same method. Most of those were relaxed by a learned potential and then loosely by DFT, which in a few left the potential's cell as it was.", "The energies of the metals with a U, and of O₂, F₂ and Cl₂, each have a shift that is fitted to measured formation enthalpies.", "A label such as Li1 counts that element's sites, in the structure's order.", "The formation energy is relative to bcc Li, bcc Nb, V's fitted energy and O₂'s fitted energy.", "Our list of phases has no other structure of this formula, so none was compared.", "The relaxed crystal is itself among the listed phases, one from the Materials Project.", "Its gap is called direct or indirect in the zone of the magnetic cell, which is twice as large as the crystal's primitive cell and folds its bands.", "In our tests on oxides, the gap in r²SCAN with a U missed measured ones by 0.5 eV on average, and was about as often too wide as too narrow.", "r²SCAN+U can choose the wrong magnetic order, or give one to a crystal that really has none."], "caution": "Some of these results are doubtful; see the notes after them.", "structure": {"cell": {"a": 13.538, "b": 2.884, "c": 6.078, "beta": 105.98}, "sites": [["Li", "2a", 0, 0, 0], ["Li", "4i", 0.3424, 0, 0.6604], ["Nb", "4i", 0.3225, 0, 0.1446], ["V", "2c", 0, 0, 0.5], ["O", "4i", 0.1553, 0, 0.1001], ["O", "4i", 0.159, 0, 0.5901], ["O", "4i", 0.4884, 0, 0.2637]], "relaxed_in": "r²SCAN+U (U = 1 eV on V)", "before_relaxation": {"source": "a calculated one from the Alexandria database", "space_group": "C2/m", "cell": {"a": 13.719, "b": 2.924, "c": 6.179, "beta": 106.1}, "sites": [["Li", "2a", 0, 0, 0], ["Li", "4i", 0.3406, 0, 0.659], ["Nb", "4i", 0.3228, 0, 0.1447], ["V", "2c", 0, 0, 0.5], ["O", "4i", 0.1561, 0, 0.1004], ["O", "4i", 0.1594, 0, 0.5898], ["O", "4i", 0.4887, 0, 0.2634]]}}, "values": {"formation_energy_eV_per_atom": -2.52, "energy_above_hull_meV_per_atom": 94, "band_gap_eV": 0.6, "gap_is_direct": false, "least_direct_gap_eV": 0.66, "density_g_per_cm3": 5.15, "volume_Å3_per_atom": 9.51, "magnetic_order": "antiferromagnetic", "kind_of_order_is_decided_in_this_method": false, "net_moment_μB_per_formula_unit": 0.0, "dimensions_of_bonding": 3, "is_polar": false, "nearest_neighbours_Å": {"V–O": 2.01, "Li–O": 2.02, "Nb–O": 2.13}, "neighbours": {"Li1 and Li2": "6 O at 2.02 to 2.40 Å [LiO₆ octahedron, uneven bonds, angles 82 to 98°]", "Nb": "6 O at 2.13 to 2.20 Å and 2 Nb at 2.67 Å [NbO₆ octahedron, angles 81 to 104°]", "V": "6 O (4 at 2.01 and 2 at 2.07 Å) [VO₆ octahedron, angles 87 to 93°]", "O1": "3 Li (1 at 2.02 and 2 at 2.04 Å) and 3 Nb (2 at 2.15 and 1 at 2.20 Å)", "O2": "1 V at 2.07 Å, 3 Li (2 at 2.09 and 1 at 2.40 Å) and 2 Nb at 2.13 Å", "O3": "2 V at 2.01 Å, 1 Nb at 2.16 Å and 3 Li (2 at 2.19 and 1 at 2.21 Å)"}, "shortest_distances_of_other_pairs_Å": {"Li–Li": 2.88, "V–V": 2.88, "Li–V": 2.95, "Li–Nb": 3.03, "Nb–V": 3.11}, "lowest_mixture_of_other_formulas": [{"formula": "LiNbO2", "space_group": "P6_3/mmc", "share_of_atoms": 0.667, "formation_energy_eV_per_atom": -2.681, "structure_is_from": "the Materials Project"}, {"formula": "LiVO2", "space_group": "R-3m", "share_of_atoms": 0.333, "formation_energy_eV_per_atom": -2.481, "structure_is_from": "the Materials Project"}], "energy_above_that_mixture_meV_per_atom": 94}, "notes_on_the_results": {"notes": ["Through its 6 O, Li1 shares edges with 6 Li, 4 Nb and 2 V, and corners with 2 Nb and 4 V. Through its 6 O, Li2 shares edges with 6 Li, 4 Nb and 2 V, and corners with 5 Nb and 1 V. Through its 6 O, Nb shares edges with 6 Li, 4 Nb and 2 V, and corners with 6 Li. Through its 6 O, V shares edges with 6 Li, 4 Nb and 2 V, and corners with 6 Li.", "The magnetic order is undecided, since the lowest states are too close to rank with confidence.", "Occupations of the d shells' natural orbitals, out of 1 for each spin, with U = 1 eV on V: V, majority 0.99, 0.96, 0.27, 0.24, 0.21 and minority 0.23, 0.20, 0.11, 0.08 × 2.", "The electrons with a U may settle in several states, and this is the lowest that a search found in this cell."]}, "run_times": {"relaxation_and_ground_state": ["The learned potential PET-OMat, first guess at the structure, which DFT may not use (12 atoms): 10 s on 4 vCPUs (AMD EPYC).", "r²SCAN+U single point, 11 runs: from 10 s (12 atoms, 108 k-points, light settings) to 23 s (12 atoms, 96 k-points, spin-polarised) on 4 vCPUs (Intel Xeon), summing to 2.8 min.", "r²SCAN+U single point, 10 runs (spin-polarised): from 9 s (24 atoms, 60 k-points, light settings) to 39 s (48 atoms, 36 k-points, light settings) on 16 vCPUs (Intel Xeon), summing to 3.0 min.", "r²SCAN+U search for the lowest filling of the orbitals, 2 runs (spin-polarised, light settings): 15 s (24 atoms, 15 k-points) and 41 s (12 atoms, 30 k-points) on 4 vCPUs (Intel Xeon).", "r²SCAN+U relaxation (12 atoms, 160 k-points, spin-polarised, 7 steps): 14 s on 16 vCPUs (Intel Xeon).", "r²SCAN+U single point with band energies, 3 runs (24 atoms, 225 k-points, spin-polarised): from 14 s (bands at 53 k-points) to 50 s (bands at 178 k-points) on 16 vCPUs, summing to 91 s.", "Together these used 91 vCPU-minutes."]}}